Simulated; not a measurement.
{"formula": "CaIn2Ge", "space_group": "P4/mmm", "property": "plasma frequency and Fermi velocity", "method": {"name": "r²SCAN", "program": "The DFT code and BoltzTraP2 26.3.1", "known_error": "In our tests on 28 metals, its plasma frequencies missed the measured ones by 13% in the median and were mostly too high, most of all in the magnets Fe and FeSn, at 1.7 and 2.6 times the measured."}, "notes": ["BoltzTraP2 interpolated the bands from 9196 irreducible k-points. The sums over the Fermi surface are at 300 K, without spin–orbit coupling. The plasma frequency is Drude's, unscreened. All electrons are taken to have one mean free path λ, which isn't calculated. Correlations that make electrons heavier are left out."], "structure": {"cell": {"a": 4.422, "c": 4.874}, "sites": [["Ca", "1a", 0, 0, 0], ["In", "2e", 0, 0.5, 0.5], ["Ge", "1c", 0.5, 0.5, 0]], "relaxed_in": "r²SCAN", "starting_structure": "a calculated one from the Alexandria database"}, "values": {"plasma_frequency_eV": 7.9, "rms_fermi_velocity_1e5_m_per_s": 11.6, "resistivity_times_mean_free_path_1e-16_ohm_m2": 9.51, "lowest_plasma_frequency_eV": 7.58, "highest_plasma_frequency_eV": 8.5, "resistivity_times_mean_free_path_along_best_axis_1e-16_ohm_m2": 8.08, "resistivity_times_mean_free_path_along_worst_axis_1e-16_ohm_m2": 10.4}, "ground_state": {"method": "r²SCAN", "program": "dft", "energy_above_hull_meV_per_atom": 118, "magnetic_order": "none"}, "notes_on_the_results": {"notes": ["The plasma frequency is 7.58 eV in the ab plane and 8.50 along c, with a root mean square of 7.90. On their own k-mesh, these sums have 0.43 states per eV and atom at the Fermi level.", "The resistivity times λ is 10.4 × 10⁻¹⁶ Ω m² in the ab plane and 8.08 along c, with a harmonic mean of 9.51."]}, "run_times": {"this_property": ["r²SCAN single point with band energies, 8 runs (4 atoms, 490 k-points): from 9 s (bands at 90 k-points) to 17 s (bands at 504 k-points) on 4 vCPUs (AMD EPYC), summing to 91 s.", "r²SCAN single point with band energies, 5 runs (4 atoms, 490 k-points): from 9 s (bands at 1,296 k-points) to 21 s (bands at 3,065 k-points) on 16 vCPUs (AMD EPYC), summing to 75 s.", "BoltzTraP2, band interpolation and Boltzmann transport, 4 runs (4 atoms, 4 bands): from 9 s (90 irreducible k-points) to 15 s (1,296 irreducible k-points) on 4 vCPUs, summing to 43 s.", "BoltzTraP2, band interpolation and Boltzmann transport, 2 runs (4 atoms, 4 bands): 58 s (3,421 irreducible k-points) and 7.2 min (9,196 irreducible k-points) on 32 vCPUs (AMD EPYC).", "Together these used 4.8 vCPU-hours."]}}